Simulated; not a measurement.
{"material": "amorphous Si₅₁Al₃₇B₁₂ oxynitride with 20% N", "family": "silicate glasses and oxynitrides", "design": {"base": "Si", "second": "B", "second_percent": 12, "third": "Al", "third_percent": 37, "fourth": null, "fourth_percent": 0, "nitrogen": 20}, "nominal_atomic_percent": {"Al": 14.26, "B": 4.62, "N": 12.29, "O": 49.18, "Si": 19.65}, "method": "One cell of this glass, which learned potentials quenched from the melt and DFT then relaxed. One cell's values scatter about the glass's. Springs kept the hot anions from pairing. So fast a quench leaves more disorder than a real glass has, and the composition may really crystallise or unmix. VASP then calculated the cells in r²SCAN+rVV10 at one k-point, without spin. A cell counts as relaxed if no force is over 0.15 eV/Å. A learned potential proposes how the ions follow a strain or a field, and directions in which it slides are pinned. That can leave one cell's modulus a fifth too high. The moduli are Voigt's averages, an upper bound. Neighbours are counted within 1.32 times the cation's usual distance to its three nearest anions, and their means are over the cations. The mean bond length averages each kind of bond's median. The formation energy is from the elements' crystals and molecules, whose runs had their own cutoff and k-meshes, with no correction. The electrons' responses are plain r²SCAN's. The spectrum is of independent electrons on a finer mesh, with the empty bands raised by HSE06's shift. Tauc's line is fitted where α is 30,000 to 200,000 per cm, and no gap is given where it ends well below the cells' lowest transitions. The index is at 633 nm, from ε∞ in a finite field, with that spectrum's dispersion.", "check_against_measurements": {"summary": "Against measurements on dense films and bulk glasses of oxides and oxynitrides, this method's mean error, and its root-mean-square error in a change, were: density 1% low and 5% (45 cases); Young's modulus 18% low and 21% (29 cases); index 1% high and 3% (34 cases); dielectric constant κ 3% low and 37% (76 cases); Tauc gap 13% low and 23% (31 cases, and 1 with no value). Over amorphous materials of all sorts, they were 1% high and 2% for 50 bond lengths, and 1% high and 13% for 53 coordination numbers. No formation energy or thermal conductivity was compared.", "properties": {"density": {"bar": "met", "least_change_taken_as_resolved": "12%"}, "Young's modulus": {"bar": "missed, with an error in a change of 21% (23% among films), against a bar of 11% and 64% for predicting no change", "least_change_taken_as_resolved": "26%"}, "refractive index": {"bar": "missed, with an error in a change of 4.1% among films, against a bar of 3.5% and 19% for predicting no change", "least_change_taken_as_resolved": "7%"}, "dielectric constant κ": {"bar": "missed, with an error in a change of 37% (45% among films), against a bar of 15% and 90% for predicting no change", "least_change_taken_as_resolved": "57%"}, "Tauc gap": {"bar": "missed, with an error in a change of 23%, against a bar of 9% and 39% for predicting no change", "least_change_taken_as_resolved": "26%"}, "mean bond length": {"bar": "missed, with an error in a change of 2.7% among films, against a bar of 2% and 22% for predicting no change", "least_change_taken_as_resolved": "4%"}, "mean coordination number": {"bar": "missed, with an error in a change of 13% (15% among films), against a bar of 10% and 69% for predicting no change", "least_change_taken_as_resolved": "17%"}}}, "atoms_in_the_cell": {"Al": 15, "B": 5, "N": 12, "O": 50, "Si": 19}, "density_g_per_cm3": 2.764, "youngs_modulus_gpa": 126.438, "mean_coordination": 4.026, "mean_bond_length_angstrom": 1.695, "formation_energy_ev_per_atom": -2.565, "static_dielectric_constant": 6.823, "refractive_index": 1.67, "tauc_gap_ev": 5.779, "bulk_modulus_gpa": 94.753, "shear_modulus_gpa": 49.482, "electronic_dielectric_constant": 2.745, "hse06_gap_between_levels_at_gamma_ev": 4.989, "failures": [], "structure_from_the_learned_potential": {"cubic_cell_side_angstrom": 10.566, "positions_angstrom": {"Al": [[4.377, 2.98, 3.175], [10.47, 3.709, 6.645], [9.503, 9.823, 5.856], [0.138, 2.983, 3.318], [7.32, 7.336, 9.508], [2.761, 8.128, 7.778], [10.119, 6.606, 5.384], [3.175, 6.956, 5.176], [6.255, 10.39, 6.269], [2.505, 8.588, 2.26], [2.267, 3.229, 8.919], [3.287, 5.065, 7.155], [6.437, 1.514, 2.359], [7.008, 2.239, 4.732], [5.475, 2.88, 7.437]], "B": [[8.332, 0.491, 8.084], [10.256, 6.302, 2.517], [8.397, 10.482, 3.286], [8.789, 4.963, 9.632], [8.036, 7.566, 6.682]], "N": [[8.901, 3.552, 9.933], [9.153, 3.319, 2.399], [2.45, 0.656, 0.534], [9.582, 10.349, 4.11], [1.196, 7.557, 8.608], [10.198, 1.707, 0.222], [5.182, 0.213, 10.395], [0.645, 3.229, 5.071], [7.402, 0.798, 3.703], [1.75, 9.537, 3.715], [7.28, 1.854, 0.821], [9.838, 5.647, 3.76]], "O": [[3.373, 9.405, 8.996], [9.988, 5.602, 9.268], [0.339, 5.662, 1.471], [7.412, 5.46, 2.466], [2.582, 1.495, 8.615], [6.911, 7.866, 3.448], [4.214, 4.662, 2.932], [1.23, 7.4, 5.211], [8.769, 3.67, 7.012], [2.937, 5.662, 0.991], [1.724, 8.218, 0.705], [8.17, 6.124, 6.103], [7.889, 3.933, 4.727], [7.641, 5.635, 9.76], [6.036, 2.431, 8.983], [0.193, 10.043, 1.635], [6.183, 4.349, 6.747], [4.596, 1.528, 2.061], [6.885, 8.221, 6.119], [2.976, 7.061, 3.134], [9.72, 8.446, 10.417], [4.871, 7.03, 4.781], [8.113, 10.497, 6.808], [2.969, 8.825, 6.124], [2.755, 5.079, 5.388], [3.814, 3.529, 7.746], [1.995, 5.016, 8.397], [3.279, 2.648, 4.449], [6.057, 2.897, 3.437], [1.651, 3.973, 2.82], [0.165, 5.544, 6.772], [0.623, 9.941, 6.242], [5.48, 9.72, 4.847], [9.871, 7.617, 2.374], [7.519, 0.272, 9.145], [3.972, 9.465, 1.896], [0.829, 1.436, 2.683], [8.154, 7.688, 8.048], [9.416, 1.28, 8.167], [3.59, 6.735, 7.105], [8.304, 9.814, 2.047], [6.137, 1.713, 6.179], [5.259, 6.742, 1.65], [9.272, 8.079, 5.943], [7.64, 7.655, 0.918], [0.528, 3.049, 8.227], [5.757, 8.147, 9.49], [5.383, 10.162, 7.72], [0.923, 10.018, 9.402], [1.763, 3.592, 0.095]], "Si": [[3.924, 6.042, 2.224], [6.502, 1.292, 9.985], [8.782, 2.66, 0.843], [0.643, 5.999, 8.321], [9.048, 8.561, 1.331], [5.964, 8.188, 4.763], [2.159, 3.778, 4.55], [9.944, 2.406, 9.228], [0.83, 0.886, 1.039], [8.521, 4.634, 3.305], [7.683, 4.614, 6.3], [1.663, 4.709, 1.246], [6.771, 6.922, 2.158], [1.584, 9.052, 5.324], [0.419, 10.391, 3.24], [0.755, 8.469, 10.004], [2.369, 0.177, 9.435], [5.113, 9.563, 9.157], [4.032, 0.286, 1.125]]}}, "structure_relaxed_by_dft": {"cubic_cell_side_angstrom": 10.561, "positions_angstrom": {"Al": [[4.381, 2.979, 3.17], [10.475, 3.706, 6.641], [9.498, 9.824, 5.855], [0.141, 2.971, 3.312], [7.317, 7.341, 9.523], [2.777, 8.12, 7.773], [10.117, 6.61, 5.379], [3.171, 6.944, 5.172], [6.244, 10.375, 6.265], [2.499, 8.58, 2.261], [2.27, 3.228, 8.914], [3.291, 5.055, 7.152], [6.436, 1.517, 2.36], [6.999, 2.248, 4.735], [5.468, 2.874, 7.431]], "B": [[8.321, 0.485, 8.081], [10.255, 6.306, 2.516], [8.385, 10.489, 3.288], [8.776, 4.966, 9.621], [8.03, 7.573, 6.685]], "N": [[8.912, 3.562, 9.93], [9.15, 3.319, 2.401], [2.45, 0.643, 0.537], [9.573, 10.343, 4.107], [1.203, 7.555, 8.601], [10.193, 1.705, 0.217], [5.181, 0.207, 10.394], [0.646, 3.216, 5.063], [7.394, 0.806, 3.712], [1.751, 9.536, 3.711], [7.273, 1.865, 0.821], [9.831, 5.655, 3.758]], "O": [[3.369, 9.394, 8.996], [9.973, 5.611, 9.248], [0.342, 5.665, 1.464], [7.411, 5.463, 2.463], [2.584, 1.495, 8.615], [6.911, 7.867, 3.451], [4.202, 4.661, 2.94], [1.238, 7.397, 5.214], [8.776, 3.675, 7.02], [2.942, 5.666, 0.987], [1.719, 8.214, 0.709], [8.162, 6.127, 6.106], [7.897, 3.93, 4.731], [7.627, 5.64, 9.761], [6.04, 2.425, 8.971], [0.172, 10.018, 1.636], [6.18, 4.339, 6.737], [4.601, 1.528, 2.06], [6.877, 8.232, 6.113], [2.968, 7.056, 3.137], [9.712, 8.447, 10.402], [4.869, 7.015, 4.773], [8.098, 10.495, 6.801], [2.98, 8.82, 6.123], [2.758, 5.067, 5.389], [3.816, 3.52, 7.744], [1.99, 5.009, 8.382], [3.29, 2.636, 4.449], [6.064, 2.91, 3.431], [1.648, 3.971, 2.82], [0.168, 5.544, 6.757], [0.625, 9.943, 6.242], [5.459, 9.717, 4.84], [9.868, 7.622, 2.37], [7.516, 0.26, 9.149], [3.971, 9.447, 1.898], [0.817, 1.424, 2.669], [8.134, 7.7, 8.054], [9.406, 1.281, 8.16], [3.598, 6.725, 7.101], [8.286, 9.823, 2.04], [6.129, 1.708, 6.178], [5.26, 6.741, 1.65], [9.27, 8.08, 5.953], [7.644, 7.661, 0.917], [0.537, 3.041, 8.217], [5.745, 8.131, 9.498], [5.376, 10.147, 7.719], [0.917, 10.023, 9.413], [1.771, 3.597, 0.088]], "Si": [[3.925, 6.042, 2.226], [6.5, 1.29, 9.984], [8.779, 2.662, 0.843], [0.641, 5.998, 8.309], [9.058, 8.579, 1.33], [5.952, 8.185, 4.757], [2.161, 3.761, 4.55], [9.942, 2.408, 9.218], [0.82, 0.862, 1.022], [8.52, 4.637, 3.304], [7.685, 4.613, 6.303], [1.665, 4.71, 1.243], [6.774, 6.928, 2.153], [1.593, 9.057, 5.324], [0.417, 10.383, 3.243], [0.757, 8.462, 9.994], [2.374, 0.174, 9.433], [5.111, 9.552, 9.159], [4.033, 0.278, 1.133]]}}, "run_times": ["melt and quench on the learned potential PET-MAD-S 1.6 (with VASP's single points, to correct its pressure), 6 runs (99 to 101 atoms): 2,678 to 7,205 s each on 4 vCPUs (AMD EPYC, Intel Xeon).", "r²SCAN+rVV10 relaxation in VASP, 6 runs (99 to 101 atoms): 240 to 494 s each on 16 vCPUs (AMD EPYC, Intel Xeon).", "r²SCAN response to a field in VASP, 4 runs (99 to 101 atoms): 692 to 1,786 s each on 16 vCPUs (AMD EPYC, Intel Xeon).", "r²SCAN+rVV10 force constants in VASP, 4 runs (99 to 101 atoms): 485 to 717 s each on 16 vCPUs (AMD EPYC, Intel Xeon).", "r²SCAN+rVV10 elastic constants in VASP, 6 runs (99 to 101 atoms): 694 to 1,126 s each on 16 vCPUs (AMD EPYC, Intel Xeon).", "HSE06 levels in VASP, 4 runs (99 to 101 atoms): 101 to 154 s each on 16 vCPUs (AMD EPYC, Intel Xeon).", "r²SCAN optical spectrum in VASP, 4 runs (99 to 101 atoms): 536 to 888 s each on 16 vCPUs (AMD EPYC)."]}